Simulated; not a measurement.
{"formula": "Ca2YAl9", "space_group": "R-3m", "property": "plasma frequency and Fermi velocity", "method": {"name": "r²SCAN", "program": "The DFT code and BoltzTraP2 26.3.1", "known_error": "In our tests on 28 metals, its plasma frequencies missed the measured ones by 13% in the median and were mostly too high, most of all in the magnets Fe and FeSn, at 1.7 and 2.6 times the measured."}, "notes": ["BoltzTraP2 interpolated the bands from 663 irreducible k-points. The sums over the Fermi surface are at 300 K, without spin–orbit coupling. The plasma frequency is Drude's, unscreened. All electrons are taken to have one mean free path λ, which isn't calculated. Correlations that make electrons heavier are left out."], "structure": {"cell": {"a": 5.571, "c": 26.643}, "sites": [["Ca", "6c", 0, 0, 0.1423], ["Y", "3a", 0, 0, 0], ["Al", "3b", 0, 0, 0.5], ["Al", "6c", 0, 0, 0.3349], ["Al", "18h", 0.1645, 0.8355, 0.2519]], "relaxed_in": "r²SCAN", "starting_structure": "a calculated one from the Alexandria database"}, "values": {"plasma_frequency_eV": 3.98, "rms_fermi_velocity_1e5_m_per_s": 5.24, "resistivity_times_mean_free_path_1e-16_ohm_m2": 18.0, "lowest_plasma_frequency_eV": 3.67, "highest_plasma_frequency_eV": 4.13, "resistivity_times_mean_free_path_along_best_axis_1e-16_ohm_m2": 16.9, "resistivity_times_mean_free_path_along_worst_axis_1e-16_ohm_m2": 20.7}, "ground_state": {"method": "r²SCAN", "program": "dft", "energy_above_hull_meV_per_atom": 33, "magnetic_order": "none"}, "notes_on_the_results": {"notes": ["The plasma frequency is 4.13 eV in the ab plane and 3.67 along c, with a root mean square of 3.98. On their own k-mesh, these sums have 0.44 states per eV and atom at the Fermi level.", "The resistivity times λ is 16.9 × 10⁻¹⁶ Ω m² in the ab plane and 20.7 along c, with a harmonic mean of 18.0."]}, "run_times": {"this_property": ["r²SCAN single point with band energies (12 atoms, 196 k-points, bands at 42 k-points): 13 s on 4 vCPUs (AMD EPYC).", "r²SCAN single point with band energies, 6 runs (12 atoms, 196 k-points): from 9 s (bands at 98 k-points) to 16 s (bands at 663 k-points) on 16 vCPUs (AMD EPYC), summing to 72 s.", "BoltzTraP2, band interpolation and Boltzmann transport, 4 runs (12 atoms, 7 bands): from 5 s (42 irreducible k-points) to 13 s (663 irreducible k-points) on 4 vCPUs (AMD EPYC), summing to 35 s.", "Together these used 22 vCPU-minutes."]}}